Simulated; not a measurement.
{"formula": "CdZn4Se5", "space_group": "R3m", "property": "point defect", "of": {"defect": "Se on Zn's site", "site": ["Zn", "3a", 0, 0, 0.7998]}, "method": {"name": "r²SCAN supercell at one k-point, searched from several starting structures in PBEsol, corrected for its size, and set against HSE06's band edges", "program": "VASP 6.6.1, with our DFT code for the band edges and the permittivity, and pydefect 0.10.1 for the correction"}, "notes": ["Only the nearest neighbours are listed, so longer bonds may be left out.", "The remaining notes are on the crystal's structure and ground state.", "The gap in r²SCAN is typically 20 to 30% too narrow, by our tests."], "caution": "The crystal's structure or ground state is in some doubt; see the notes after the results.", "values": {"host_band_gap_eV": 1.91, "stable_charges": [1, 0, -2], "further_charges_may_be_stable": true, "transition_levels": [{"charges": "+1/0", "above_valence_band_eV": 0.32, "below_conduction_band_eV": 1.58}, {"charges": "0/-2", "above_valence_band_eV": 1.57, "below_conduction_band_eV": 0.33}], "formation_energy_with_fermi_level_at_valence_band_top_eV": {"+2": 1.36, "+1": 1.29, "0": 1.61, "-1": 3.19, "-2": 4.76}, "formation_energy_with_fermi_level_in_mid_gap_eV": 1.61, "growth_for_these_energies": {"favours_the_defect": "most", "chemical_potentials_from_elements_at_0_K_eV": {"Se": 0.0, "Zn": -1.7}, "in_equilibrium_with": ["the phases into which the crystal would decompose, in its place", "elemental Se", "solid ZnSe from the Materials Project"]}, "opposite_growth": {"chemical_potentials_from_elements_at_0_K_eV": {"Se": -1.53, "Zn": -0.17}, "in_equilibrium_with": ["the phases into which the crystal would decompose, in its place", "elemental Cd", "solid CdSe from the Materials Project", "solid ZnSe from the Materials Project"], "adds_to_formation_energy_eV": 3.06}, "unpaired_electrons": {"+1": 1, "0": 0, "-2": 0}, "capture_of_a_carrier": {"charge_before": -2, "captures": "hole", "zero_phonon_line_eV": 1.57, "relaxation_energy_eV": 0.75, "mean_phonon_energy_meV": null, "huang_rhys_factor": null, "classical_barrier_to_nonradiative_capture_eV": null, "emission_peak_if_radiative_eV": 0.82, "emission_width_at_300_K_eV": 0.47}}, "structure": {"cell": {"a": 4.061, "c": 50.14}, "sites": [["Cd", "3a", 0, 0, 0], ["Zn", "3a", 0, 0, 0.1979], ["Zn", "3a", 0, 0, 0.4018], ["Zn", "3a", 0, 0, 0.5958], ["Zn", "3a", 0, 0, 0.7998], ["Se", "3a", 0, 0, 0.0526], ["Se", "3a", 0, 0, 0.2468], ["Se", "3a", 0, 0, 0.4507], ["Se", "3a", 0, 0, 0.6445], ["Se", "3a", 0, 0, 0.8487]], "relaxed_in": "r²SCAN", "starting_structure": "a calculated one from the Alexandria database"}, "ground_state": {"method": "r²SCAN", "program": "our DFT code", "energy_above_hull_meV_per_atom": 17, "magnetic_order": "none"}, "notes_on_the_results": {"notes": ["Charges from +4 to −2 were calculated, in a supercell of 70 atoms whose images lie 10.7 Å apart. There, at one mean-value k-point, away from Γ, VASP relaxed 29 defect structures with PBEsol, and then, with r²SCAN, the best at each charge that the defect held. A relaxation stops, often at its first step in the second functional, once it is predicted to gain under 4 meV more in the first or 8 meV in the second, and that gain is counted. One that runs out of steps may have up to 50 meV left. The size correction (after Kumagai and Oba) uses a static permittivity of 9.6 to 9.8 by axis. Of three sites it is on the one that is lowest at a charge of +4, by 0.18 and 0.36 eV in PBEsol. Its other charges were started only there, and on another site its levels may differ. Of the four sites that Zn has, only three were calculated.", "Aligned by the mean electrostatic potential, HSE06's valence-band top lies 0.30 eV below r²SCAN's, and its conduction-band bottom 0.22 eV above r²SCAN's, whose gap is 1.39 eV with the supercell's settings. Unless it is said below, a deep level stays put while those edges move, so its depth changes by that edge's shift.", "The level (0/−2) takes more than one electron at once, but there the charge −1 lies 0.00 eV higher, so near that a negative U isn't shown.", "At a charge of +1, with one unpaired electron and 76% of the atoms' spin on two Se, it has 4 Se at 2.53 to 3.08 Å, where Zn had 4 Se at 2.47 Å, and lies 0.5 Å off the site. At a charge of 0, it has 3 Se at 2.54 to 2.59 Å, where Zn had 4 Se at 2.47 Å (of which 1 Se is now 3.36 Å away), and lies 0.9 Å off the site. At a charge of −2, it has 2 Se at 2.47 to 2.80 Å and 2 Zn at 2.54 to 2.57 Å, where Zn had 4 Se at 2.47 Å (of which 2 Se are now 3.53 Å away), and lies 1.6 Å off the site, and one Se atom has moved 1.1 Å away from the defect's site.", "At a charge of +2 it or the atoms near it can rearrange, but the best such structure that was found misses being stable by 0.07 eV where it comes nearest: it has 4 Se at 2.51 to 2.65 Å, where Zn had 4 Se at 2.47 Å.", "These energies put the crystal 17 meV per atom above its competing phases of other formulas, which is within the functional's error, so it is taken as level with them, which narrows the chemical potentials' range or fixes them.", "At a charge of −2 the defect can capture a hole from the valence-band top, which frees 1.57 eV. The atoms then rearrange, by 21.7 amu^½ Å in mass-weighted distance, and give 0.75 eV to phonons, so the emission peaks at 0.82 eV. Of that relaxation, 0.05 eV is the correction for the cell's size, mostly for the ions' polarisation beyond it. The motion and its forces are only those within the cell. An atom moves by 1.5 Å or more, so that distance is too long if a like site lies nearer. By the forces that set off that motion, the phonons' mean energy is 12 meV, and so the Huang–Rhys factor is 63. That makes the band 0.22 eV wide at half its height in the cold, and 0.47 eV at 300 K. The two states' parabolas cross 0.23 eV up, which is the classical barrier to capture without light. Any error in HSE06's gap passes into these energies. This capture is at the level (−1/−2), 1.57 eV above the valence-band top and 0.34 eV below the conduction-band bottom. That isn't among the levels above, since the state at a charge of −1 misses being stable by 0.00 eV where it comes nearest. In that state, with one unpaired electron and 59% of the atoms' spin on one Se, it has 3 Se at 2.52 to 3.04 Å, where Zn had 4 Se at 2.47 Å (of which 1 Se is now 3.39 Å away), and lies 1.1 Å off the site. One pair of parabolas doesn't describe so long a move, so the phonons' energy, the Huang–Rhys factor and the barrier can't be trusted. In our tests in GaN, this method's emission peaks were 0.15 to 0.9 eV too low.", "The remaining notes are on the crystal's structure and ground state.", "Another structure of this formula, one from the Materials Project in space group I-4m2, lies 8 meV per atom below the crystal."], "on_the_method": {"known_error": "This sort of defect wasn't checked systematically, but donors' levels deeper than 0.1 eV were 0.4 eV from measured ones on average, and anion vacancies' 0.6 eV; formation energies were 0.5 eV off for Schottky and Frenkel pairs, nearly all in halides, and a like calculation of neutral oxygen vacancies was 0.8 eV off."}}, "run_times": {"this_property": ["Our DFT code, r²SCAN single point (10 atoms, 49 k-points): 9 s on 4 vCPUs (AMD EPYC).", "Our DFT code, HSE06 single point (10 atoms, 100 k-points): 84 s on 16 vCPUs (AMD EPYC).", "Our DFT code, r²SCAN single point with band energies (10 atoms, 100 k-points, bands at 4 k-points): 11 s on 4 vCPUs (AMD EPYC).", "Our DFT code, r²SCAN DFPT Γ-point phonons, permittivity and Born charges with their ground state (10 atoms, 121 k-points, further k-points of its own for the field's response): 79 s on 16 vCPUs (AMD EPYC).", "pydefect, finite-size charge corrections, 29 runs: 2 to 3 s each on 4 vCPUs (AMD EPYC), summing to 61 s.", "Its runs, timed or not, include those on the perfect crystal, and any on an element, but not those behind its hull of competing phases."]}}